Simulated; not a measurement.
{"formula": "Ga2TaNb2S6", "space_group": "R32", "property": "relaxed structure and formation energy", "method": {"name": "r²SCAN+rVV10", "program": "dft", "known_error": "On layered crystals in our tests, it missed measured formation enthalpies by 0.08 eV per atom and volumes by 1.9% on average. Its competing phases and elements may have used any of our builds. Put on one zero, their energies agreed within 0.13 meV per atom in nine of ten, but about one magnetic run in fifty ended in another state."}, "notes": ["A learned potential took the relaxation's first steps, and DFT finished it. No distortion of lower symmetry was looked for, except any that an order of spins or orbitals brings, so the crystal may be unstable against one.", "The values with spin–orbit coupling rest on a further run, with no atom moved. All the others leave it out.", "The hull is built from a list of measured and predicted phases of these elements, in the same method. Most of those were relaxed by a learned potential and then loosely by DFT, which in a few left the potential's cell as it was.", "In our tests the cohesive energies of 22 transition metals missed by 0.4 eV per atom on average, and a compound carries its elements' errors in proportion.", "The states at the Fermi level are averaged over about 0.1 eV.", "Our list of phases has no other structure of this formula, so none was compared."], "structure": {"cell": {"a": 5.774, "c": 23.482}, "sites": [["Ga", "6c", 0, 0, 0.1431], ["Ta", "3a", 0, 0, 0], ["Nb", "6c", 0, 0, 0.3333], ["S", "18f", 0.0003, 0.3327, 0.0665]], "relaxed_in": "r²SCAN+rVV10", "before_relaxation": {"source": "a calculated one, made by putting other elements into a structure from the Materials Project or the Crystallography Open Database and relaxing it with the learned potential PET-OMat", "space_group": "R32", "cell": {"a": 5.826, "c": 24.342}, "sites": [["Ga", "6c", 0, 0, 0.1389], ["Ta", "3a", 0, 0, 0], ["Nb", "6c", 0, 0, 0.3332], ["S", "18f", 0.0002, 0.3319, 0.0644]]}}, "values": {"formation_energy_eV_per_atom": -1.043, "energy_above_hull_meV_per_atom": 81, "cohesive_energy_eV_per_atom": 5.26, "band_gap_eV": 0.0, "states_at_fermi_level_per_eV_per_atom": 0.25, "unenhanced_sommerfeld_coefficient_mJ_per_K2_per_mol_of_atoms": 0.58, "density_g_per_cm3": 5.13, "volume_Å3_per_atom": 20.55, "magnetic_order": "none", "formation_energy_with_spin_orbit_eV_per_atom": -1.041, "band_gap_with_spin_orbit_eV": 0.0, "states_at_fermi_level_with_spin_orbit_per_eV_per_atom": 0.25, "dimensions_of_bonding": 2, "is_polar": false, "nearest_neighbours_Å": {"Nb–S": 2.48, "Ta–S": 2.48, "Ga–S": 2.63}, "neighbours": {"Ga": "3 S at 2.63 Å [GaS₃ trigonal pyramid]", "Ta": "6 S at 2.48 Å and 6 Nb at 3.33 Å [TaS₆ trigonal prism]", "Nb": "6 S at 2.48 Å, 3 Ta at 3.33 Å and 3 Nb at 3.33 Å [NbS₆ trigonal prism]", "S": "1 Ta at 2.48 Å, 2 Nb at 2.48 Å and 1 Ga at 2.63 Å"}, "shortest_distances_of_other_pairs_Å": {"Ga–Ta": 3.36, "Ga–Ga": 3.51}, "lowest_mixture_of_other_formulas": [{"formula": "Nb2S3", "space_group": "P6_322", "share_of_atoms": 0.366, "formation_energy_eV_per_atom": -1.361, "structure_is_from": "our own calculations"}, {"formula": "Ta4NbS8", "space_group": "P6_3/mmc", "share_of_atoms": 0.295, "formation_energy_eV_per_atom": -1.297, "structure_is_by_analogy": true}, {"formula": "GaS", "space_group": "P6_3/mmc", "share_of_atoms": 0.288, "formation_energy_eV_per_atom": -0.774, "structure_is_from": "the Materials Project"}, {"formula": "NbGa3", "space_group": "I4/mmm", "share_of_atoms": 0.051, "formation_energy_eV_per_atom": -0.371, "structure_is_from": "the Materials Project"}], "energy_above_that_mixture_meV_per_atom": 81}, "notes_on_the_results": {"notes": ["Through its 3 S, Ga shares a face with 1 Ta, and corners with 6 Nb. Through its 6 S, Ta shares faces with 2 Ga, and edges with 6 Nb. Through its 6 S, Nb shares edges with 3 Ta and 3 Nb, and corners with 6 Ga.", "The strongest bonds, judged by their lengths, form layers, and the shortest contact between those is Ga–S at 3.49 Å.", "The formation energy is relative to α-Ga, bcc Ta, bcc Nb and orthorhombic S₈.", "No lower state came from starting with parallel spins."]}, "run_times": {"relaxation_and_ground_state": ["r²SCAN+rVV10 single point, 2 runs (11 atoms): 9 s (196 k-points, light settings) and 22 s (49 k-points, spin-polarised) on 4 vCPUs (AMD EPYC).", "r²SCAN+rVV10 single point, 2 runs (11 atoms, 196 k-points, spin-polarised, light settings): 9 to 11 s each on 16 vCPUs (AMD EPYC).", "r²SCAN+rVV10 relaxation, 2 runs (11 atoms): 14 s (500 k-points, 4 steps) and 16 s (196 k-points, 7 steps) on 16 vCPUs (AMD EPYC).", "r²SCAN+rVV10 single point with band energies (11 atoms, 196 k-points, bands at 151 k-points): 17 s on 16 vCPUs (AMD EPYC).", "r²SCAN+rVV10 single point with density of states (11 atoms, 108 k-points, 864-point k-mesh for the density of states): 10 s on 16 vCPUs (AMD EPYC).", "r²SCAN+rVV10+SOC single point with density of states (11 atoms, 108 k-points, 864-point k-mesh for the density of states): 41 s on 16 vCPUs (AMD EPYC).", "Together these used 34 vCPU-minutes."]}}